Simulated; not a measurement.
{"formula": "Tl2NiPtO6", "space_group": "C2/m", "property": "magnetic ground state among collinear orders", "method": {"name": "r²SCAN+U (U = 2.4 eV on Ni)", "program": "dft", "known_error": "On oxides and halides with a U in our tests, it told rightly whether a magnet has a net moment or is an antiferromagnet in 158 of 184, missed measured ordered moments by 0.3 μB on average, and gave an order to 10 of 11 that really have none. Its competing phases and elements may have used any of our builds. Put on one zero, their energies agreed within 0.13 meV per atom in nine of ten, but about one magnetic run in fifty ended in another state."}, "notes": ["The moments are spins alone, and a site's is that within a sphere whose radius is about 0.4 of its atom's shortest bond.", "The values with spin–orbit coupling rest on a further run, with no atom moved and the spins started along c. All the others leave it out."], "caution": "Some of these results are doubtful; see the notes after them.", "structure": {"cell": {"a": 9.549, "b": 5.468, "c": 5.386, "beta": 122.9}, "sites": [["Tl", "4i", 0.2537, 0, 0.7771], ["Ni", "2a", 0, 0, 0], ["Pt", "2d", 0, 0.5, 0.5], ["O", "4i", 0.2592, 0, 0.3858], ["O", "8j", 0.0733, 0.2527, 0.8197]], "relaxed_in": "r²SCAN+U (U = 2.4 eV on Ni)", "starting_structure": "a calculated one from the Alexandria database"}, "values": {"magnetic_order": "antiferromagnetic", "kind_of_order_is_decided_in_this_method": true, "net_moment_μB_per_formula_unit": 0.0, "site_moments_μB": {"Ni": [1.67, -1.67]}, "with_spin_orbit": {"sizes_of_spin_moments_μB": {"Ni": 1.67}}, "without_it_on_the_same_k_points": {"sizes_of_spin_moments_μB": {"Ni": 1.67}}, "list_of_orders": [{"order": "the ground state's order (spins opposed in all of the Ni–Ni pairs at 5.39 Å, none at 5.47 Å and none at 5.50 Å)", "energy_meV_per_magnetic_atom": -5.0}, {"order": "spins opposed in all of the Ni–Ni pairs at 5.39 Å, none at 5.47 Å and all at 5.50 Å", "energy_meV_per_magnetic_atom": -2.3}, {"order": "spins opposed in none of the Ni–Ni pairs at 5.39 Å, all at 5.47 Å and half at 5.50 Å", "energy_meV_per_magnetic_atom": -2.2}, {"order": "spins opposed in none of the Ni–Ni pairs at 5.39 Å, none at 5.47 Å and all at 5.50 Å", "energy_meV_per_magnetic_atom": -0.9}, {"order": "parallel spins", "energy_meV_per_magnetic_atom": 0}]}, "ground_state": {"method": "r²SCAN+U", "program": "dft", "energy_above_hull_meV_per_atom": 88}, "notes_on_the_results": {"notes": ["By their coarse meshes of k-points, the list's energies can be several meV off.", "Spins are opposed in all of the Ni–Ni pairs at 5.39 Å and in none at 5.47 Å. The spins form alternating (001) layers, 4.5 Å apart.", "This is the lowest state found from ten collinear starts. The list's distances and energies, per Ni, are from rougher runs with fewer k-points, on the structure relaxed from parallel spins. With the full k-points, and relaxed only where that promised a gain, this state lies 5.6 meV per Ni below parallel spins. Relaxing this order promised next to no gain, so its structure is the one to which the parallel start relaxed. The list leaves out further states, from −0.4 up.", "The electrons with a U may settle in several states, and this is the lowest that a search found in this cell.", "The crystal comes out as a metal with its U, which suits insulators: a U favours moments, and an order of charges or orbitals that would open a gap can be missed."]}}